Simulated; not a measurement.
{"formula": "HfZr2Mn8Al", "space_group": "P3m1", "property": "magnetic ground state among collinear orders", "method": {"name": "r²SCAN", "program": "dft", "known_error": "On metals of V to Ni other than oxides and halides in our tests, it told rightly whether a magnet has a net moment or is an antiferromagnet in 82 of 96, made strong magnets' net moments 14% too large on average, and gave moments to 13 of 22 that have no magnetic order. Its competing phases and elements may have used any of our builds. Put on one zero, their energies agreed within 0.13 meV per atom in nine of ten, but about one magnetic run in fifty ended in another state."}, "notes": ["The moments are spins alone, and a site's is that within a sphere whose radius is about 0.4 of its atom's shortest bond.", "A label such as Zr1 counts that element's sites, in the structure's order.", "The values with spin–orbit coupling rest on a further run, with no atom moved and the spins started along c. All the others leave it out.", "Plain r²SCAN's moments in the antiferromagnetic metals that we tested were about right where the measured ones are large, but 1 to 2 μB too high where those are about 2 μB or less. Plain r²SCAN also gives moments, small or large, to many metals that have no magnetic order.", "r²SCAN's large moments on Mn made several metals' volumes over 5% too large in our tests."], "caution": "Some of these results are doubtful; see the notes after them.", "values": {"magnetic_order": "antiferromagnetic", "kind_of_order_is_decided_in_this_method": true, "net_moment_μB_per_formula_unit": 0.0, "site_moments_μB": {"Hf": [0.22, -0.22], "Zr1": [0.22, -0.22], "Zr2": [0.28, -0.28], "Mn1": [3.23, -3.23], "Mn2": [3.14, -3.14], "Mn3": [3.1, -3.1, 3.02, -3.02], "Mn4": [3.16, -3.16, 3.02, -3.02], "Al": [0.03, -0.03]}, "with_spin_orbit": {"sizes_of_spin_moments_μB": {"Hf": 0.22, "Zr": 0.25, "Mn": {"from": 3.02, "to": 3.23}}}, "without_it_on_the_same_k_points": {"sizes_of_spin_moments_μB": {"Hf": 0.22, "Zr": 0.25, "Mn": {"from": 3.02, "to": 3.23}}}, "list_of_orders": [{"order": "the ground state's order (spins opposed in 2/3 of the Mn3–Mn3 pairs at 2.50 Å, all of the Mn2–Mn4 pairs at 2.51 Å and all of the Mn2–Mn3 pairs at 2.58 Å)", "energy_meV_per_magnetic_atom": -215}, {"order": "spins opposed in 2/3 of the Mn3–Mn3 pairs at 2.50 Å, 2/3 of the Mn2–Mn4 pairs at 2.51 Å and 1/3 of the Mn2–Mn3 pairs at 2.58 Å", "energy_meV_per_magnetic_atom": -173}, {"order": "spins opposed in 2/3 of the Mn3–Mn3 pairs at 2.50 Å, 2/3 of the Mn2–Mn4 pairs at 2.51 Å and 2/3 of the Mn2–Mn3 pairs at 2.58 Å", "energy_meV_per_magnetic_atom": -172}, {"order": "parallel spins on Mn1, Mn2, Mn3 and Mn4 with Hf, Zr1 and Zr2 opposed", "energy_meV_per_magnetic_atom": 0}]}, "structure": {"cell": {"a": 5.141, "c": 8.194}, "sites": [["Hf", "1a", 0, 0, 0], ["Zr", "1a", 0, 0, 0.3635], ["Zr", "1b", "1/3", "2/3", 0.5165], ["Mn", "1c", "2/3", "1/3", 0.4343], ["Mn", "1c", "2/3", "1/3", 0.9359], ["Mn", "3d", 0.4953, 0.5047, 0.183], ["Mn", "3d", 0.8379, 0.1621, 0.6915], ["Al", "1b", "1/3", "2/3", 0.8799]], "relaxed_in": "r²SCAN", "starting_structure": "a calculated one, made by putting other elements into a structure from the Materials Project or the Crystallography Open Database and relaxing it with the learned potential PET-OMat"}, "ground_state": {"method": "r²SCAN", "program": "dft", "energy_above_hull_meV_per_atom": 41}, "notes_on_the_results": {"notes": ["By their coarse meshes of k-points, the list's energies can be several meV off.", "Spins are opposed in 2/3 of the Mn3–Mn3 pairs at 2.50 Å and in 2/3 of the Mn4–Mn4 pairs at 2.50 Å.", "This is the lowest state found from 69 collinear starts. The list's distances and energies, per Mn, are from rougher runs with fewer k-points, on one structure close to the final one. With the two compared states relaxed and with the full k-points, this state lies 205 meV per Mn below the state whose large Mn spins are parallel. The list leaves out further states, from −148 up.", "By our own fit to the orders' energies, the couplings compete. So a non-collinear order, which this search leaves out, may be lower.", "In its magnetic order, a distortion strains the crystal by up to 1.4% and shifts atoms by up to 0.07 Å, which is averaged out in the structure that is given."]}}